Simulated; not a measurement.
{"formula": "Ca2RuNbO6", "space_group": "P2_1/m", "property": "plasma frequency and Fermi velocity", "method": {"name": "r²SCAN", "program": "The DFT code and BoltzTraP2 26.3.1", "known_error": "In our tests on 28 metals, its plasma frequencies missed the measured ones by 13% in the median and were mostly too high, most of all in the magnets Fe and FeSn, at 1.7 and 2.6 times the measured."}, "notes": ["These are the figures of the magnetic order that is given, and can change much with that order.", "The remaining notes are on the crystal's structure and ground state.", "Without a U, r²SCAN can turn an insulating oxide or halide with moments into a metal.", "r²SCAN can give a metal moments that are too large, or that the real one lacks, and can choose the wrong order."], "caution": "Some of these results are doubtful; see the notes after them.", "values": {"plasma_frequency_eV": null, "rms_fermi_velocity_1e5_m_per_s": null, "resistivity_times_mean_free_path_1e-16_ohm_m2": null, "spin_polarisation_of_current_percent": null}, "structure": {"cell": {"a": 5.416, "b": 7.726, "c": 5.629, "beta": 89.99}, "sites": [["Ca", "2e", 0.0122, 0.25, 0.4338], ["Ca", "2e", 0.4811, 0.25, 0.9521], ["Ru", "2a", 0, 0, 0], ["Nb", "2d", 0.5, 0, 0.5], ["O", "2e", 0.5943, 0.25, 0.5295], ["O", "2e", 0.904, 0.25, 0.0256], ["O", "4f", 0.2072, 0.0467, 0.6983], ["O", "4f", 0.3037, 0.0488, 0.2131]], "relaxed_in": "r²SCAN", "starting_structure": "a calculated one from the Open Quantum Materials Database"}, "ground_state": {"method": "r²SCAN", "program": "dft", "energy_above_hull_meV_per_atom": 28, "magnetic_order": "ferromagnetic", "kind_of_order_is_decided_in_this_method": false}, "notes_on_the_results": {"notes": ["The sums over the Fermi surface are at 300 K, without spin–orbit coupling. The plasma frequency is Drude's, unscreened. All electrons are taken to have one mean free path λ, which isn't calculated. Correlations that make electrons heavier are left out. The figures below failed a check, so they are only a guide, and aren't given as values.", "The plasma frequency is 2.70 eV along b, 0.42 at 8° from [10−1] and 0.37 at 6° from [101], with a root mean square of 1.59. The root-mean-square velocity is 3.55 × 10⁵ m/s.", "The resistivity times λ is 26.2 × 10⁻¹⁶ Ω m² along b, 756 at 7° from [10−1] and 982 at 5° from [101], with a harmonic mean of 74.1.", "The mean plasma frequency is 0.00 eV for the majority spin and 1.59 eV for the minority spin, which add in squares. In these sums the two spins have 0.00 and 0.09 states per eV and atom. With one relaxation time, the current's spin polarisation is 100%, in favour of the minority spin.", "These figures aren't settled: between the two densest k-meshes that were used, the lowest, the middle and the highest plasma frequency differ by 0.06, 0.05 and 0.29 eV, and their root mean square by 9%.", "These figures fail our check of the slopes at some points, where the interpolated ones are about 7% too shallow.", "The remaining notes are on the crystal's structure and ground state.", "The magnetic order is undecided, since the lowest states are too close to rank with confidence.", "The ground state leaves out spin–orbit coupling, which is strong on Ru, and can change or remove the moments, and with them the order and any gap."]}, "run_times": {"this_property": ["r²SCAN single point with band energies, 42 runs (20 atoms, 512 k-points, spin-polarised): from 53 s (bands at 592 k-points) to 2.5 min (bands at 638 k-points) on 16 vCPUs, summing to 62 min.", "BoltzTraP2, band interpolation and Boltzmann transport, 4 runs (20 atoms, 7 bands): from 3 s (100 irreducible k-points) to 15 s (1,775 irreducible k-points) on 4 vCPUs (Intel Xeon), summing to 25 s.", "BoltzTraP2, band interpolation and Boltzmann transport, 2 runs (20 atoms, 7 bands): 53 s (4,977 irreducible k-points) and 12 min (14,038 irreducible k-points) on 32 vCPUs (AMD EPYC).", "Together these used 24 vCPU-hours."]}}